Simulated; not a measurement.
{"formula": "K2AgCuCl4", "space_group": "Imma", "property": "electric field gradients and quadrupole couplings", "method": {"name": "r²SCAN+rVV10", "program": "dft", "known_error": "In our tests on 74 crystals, 83 quadrupole couplings of various elements lay typically 10% from the measured ones, and within 25% four times in five, though small ones can be far off."}, "notes": ["The gradients are for atoms at rest. Vzz is the tensor's principal value of largest size. A coupling is the size of eQVzz/h, for the isotope's tabulated quadrupole moment Q (Stone, IAEA, INDC(NDS)-0833, 2021). A site's number counts its element's sites in the structure's order.", "The remaining notes are on the crystal's structure and ground state.", "r²SCAN binds monovalent Cu in halides too weakly against divalent Cu and the metal, by 0.3 to 0.5 eV for each Cu atom in our tests against measurement. So it makes the real CuCl, CuBr and CuI unstable, and halides with less Cu too stable.", "r²SCAN+rVV10 puts Cu's and Ag's filled d levels too high, so such a compound's gap is typically 1 to 2 eV too narrow, and can close."], "caution": "The crystal's structure or ground state is in some doubt; see the notes after the results.", "values": {"sites": {"K1": {"Vzz_1e21_V_per_m2": -1.7, "asymmetry": 0.56, "isotope": "39K", "quadrupole_coupling_size_MHz": 2.48, "highest_NQR_line_MHz": 1.3}, "K2": {"Vzz_1e21_V_per_m2": 2.27, "asymmetry": 0.38, "isotope": "39K", "quadrupole_coupling_size_MHz": 3.31, "highest_NQR_line_MHz": 1.7}, "Ag": {"Vzz_1e21_V_per_m2": -14.9, "asymmetry": 0.01}, "Cu": {"Vzz_1e21_V_per_m2": -7.5, "asymmetry": 0.07, "Vzz_axis": "along c (towards a neighbouring Cl)", "isotope": "63Cu", "quadrupole_coupling_size_MHz": 39.9, "highest_NQR_line_MHz": 20.0}, "Cl1": {"Vzz_1e21_V_per_m2": 7.76, "asymmetry": 0.05, "isotope": "35Cl", "quadrupole_coupling_size_MHz": 15.3, "highest_NQR_line_MHz": 7.66}, "Cl2": {"Vzz_1e21_V_per_m2": 8.44, "asymmetry": 0.01, "isotope": "35Cl", "quadrupole_coupling_size_MHz": 16.7, "highest_NQR_line_MHz": 8.33}}}, "structure": {"cell": {"a": 8.903, "b": 8.65, "c": 10.727}, "sites": [["K", "4a", 0, 0, 0], ["K", "4c", 0.25, 0.25, 0.25], ["Ag", "4b", 0, 0, 0.5], ["Cu", "4d", 0.25, 0.25, 0.75], ["Cl", "8h", 0, 0.0134, 0.2738], ["Cl", "8i", 0.2459, 0.25, 0.9524]], "relaxed_in": "r²SCAN+rVV10", "starting_structure": "a calculated one from the Alexandria database"}, "ground_state": {"method": "r²SCAN+rVV10", "program": "dft", "energy_above_hull_meV_per_atom": 81, "magnetic_order": "none"}, "notes_on_the_results": {"notes": ["Among the atoms of Cu, Vzz lies along 2 different directions.", "By Löwdin's projections, Cu's d orbitals hold 9.85 electrons, and dxy + dx²−y² − (dxz + dyz)/2 − dz² is +0.13, with z along the axis of Vzz. These counts move charge from anions to cations, so they compare only between sites with like neighbours, and to about 0.03 electron. A positive imbalance makes Vzz more positive, but uneven p orbitals, which aren't counted, often outweigh it.", "The remaining notes are on the crystal's structure and ground state.", "The crystal's relaxation moved far from the starting structure."]}, "run_times": {"this_property": ["r²SCAN+rVV10 single point with electric field gradients (16 atoms, 108 k-points): 20 s on 16 vCPUs (Intel Xeon).", "r²SCAN+rVV10 single point (16 atoms, 108 k-points): 19 s on 16 vCPUs (Intel Xeon).", "Together these used 10 vCPU-minutes."]}}